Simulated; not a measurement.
{"formula": "Mo0.5Ta0.5Se2", "space_group": "P6_3/mmc", "property": "random alloy", "of": {"alloy": "Mo1-xTaxSe2", "x": 0.5}, "method": {"name": "r²SCAN+rVV10 on a special quasirandom cell of 48 atoms, at 0 K and without the entropy of mixing", "program": "The DFT code, and icet 4.0 for the arrangement", "known_error": "We have no test on such alloys, and in our tests on eight alloys of two metals, the mixing energy missed the measured or fitted one by 17 meV per atom on average, and by 48 in Cu–Au."}, "notes": ["In our tests on metals, r²SCAN made strong magnets' moments 14% too large on average, and gave moments to many that have no magnetic order, which can also shift a mixing energy.", "Without a U, r²SCAN's gap in a compound with moments on an open d shell can be several times too narrow, or missing.", "The distances are means over each shared site's 6 nearest atoms.", "The formation energy is relative to bcc Ta, bcc Mo and trigonal Se."], "values": {"mixing_energy_meV_per_atom": 4.2, "interaction_parameter_eV_per_shared_site": 0.051, "formation_energy_eV_per_atom": -0.844, "net_spin_moment_μB_per_atom": 0.0, "mean_sizes_of_spin_moments_in_atomic_spheres_μB": {"Mo": 0.13}, "density_g_per_cm3": 7.64, "volume_Å3_per_atom": 21.46, "volume_above_vegards_law_percent": -0.4, "mean_nearest_neighbour_distances_Å": {"Mo–Se": 2.55, "Ta–Se": 2.58}}, "structure": {"cell": {"a": 3.381, "c": 13.003}, "sites": [[{"Mo": 0.5, "Ta": 0.5}, "2c", "1/3", "2/3", 0.25], ["Se", "4f", "1/3", "2/3", 0.6225]], "relaxed_in": "r²SCAN+rVV10", "starting_structure": "one between the relaxed MoSe2 and TaSe2, both begun in the structure of MoSe2, which is a calculated one from the Materials Project"}, "ground_state": {"method": "r²SCAN+rVV10", "program": "dft", "energy_above_hull_meV_per_atom": 7}, "notes_on_the_results": {"notes": ["The cell has no gap in r²SCAN+rVV10, so HSE06 wasn't run.", "By a learned potential, MoSe2 would distort in this structure and gain 1 meV per atom. Its energy and volume leave that out, while the alloy's cell was free to distort, so the mixing energy may be too low, and the departure from Vegard's law may be the distortion's.", "The mixing energy takes the end members on the cell's own k-points, and would be 4.2 meV per atom with them on their usual meshes. In our tests on small cells of metals, the k-points left errors of up to 4 meV per atom in the mixing energy.", "The cell's spins were started in the antiferromagnetic order that was found for TaSe2. No other start was tried, so a lower state may exist, and a real alloy's spins may be disordered. The mixing energy is taken from each end member's own lowest state, which for MoSe2 has no moments.", "The structure is the supercell's average, in MoSe2's symmetry, and the atoms lie up to 0.18 Å from its sites. A learned potential took the relaxation's first steps, and DFT finished it.", "The crystal lies 7 meV per atom above another structure of this formula, one from our own calculations in space group Pm. That structure has a formation energy of −0.851 eV per atom and 21.3 Å³ per atom, and is listed with 12 atoms in its primitive cell. On its own mesh of k-points, that structure's gap is zero in r²SCAN+rVV10."]}, "run_times": {"this_property": ["r²SCAN+rVV10 single point, 7 runs (6 atoms): from 10 s (300 k-points, light settings) to 21 s (300 k-points, spin-polarised, light settings) on 4 vCPUs, summing to 1.9 min.", "r²SCAN+rVV10 single point, 11 runs: from 10 s (12 atoms, 150 k-points, spin-polarised, light settings) to 5.5 min (48 atoms, 90 k-points, spin-polarised) on 16 vCPUs (AMD EPYC), summing to 15 min.", "r²SCAN+rVV10 relaxation, 3 runs (6 atoms): from 19 s (98 k-points, 2 steps) to 40 s (98 k-points, 7 steps) on 4 vCPUs (Intel Xeon), summing to 85 s.", "r²SCAN+rVV10 relaxation, 7 runs (spin-polarised): from 13 s (6 atoms, 363 k-points, 7 steps) to 3.7 min (48 atoms, 20 k-points, 5 steps) on 16 vCPUs (AMD EPYC), summing to 9.3 min.", "r²SCAN+rVV10 single point with band energies, 3 runs (6 atoms, 300 k-points): from 7 s (bands at 20 k-points) to 29 s (bands at 97 k-points) on 4 vCPUs (Intel Xeon), summing to 46 s.", "r²SCAN+rVV10 single point with band energies, 3 runs (24 atoms, 256 k-points, spin-polarised): from 58 s (bands at 18 k-points) to 98 s (bands at 79 k-points) on 16 vCPUs (AMD EPYC), summing to 4.0 min.", "The learned potential PET-MAD, first guess at the structure, which DFT may not use (6 atoms): 8 s on 4 vCPUs (AMD EPYC).", "The learned potential PET-OMat, relaxations of the shaken end members, with the choice of their supercell (48 atoms): 93 s on 4 vCPUs (Intel Xeon).", "icet and the learned potential PET-OMat, search for a special quasirandom structure, and its relaxation to start DFT from (48 atoms): 2.0 min on 4 vCPUs (Intel Xeon).", "r²SCAN+rVV10 relaxation, unconverged (48 atoms, 20 k-points, spin-polarised, 6 steps): 5.5 min on 16 vCPUs (AMD EPYC).", "Together these used 9.6 vCPU-hours.", "Its runs, timed or not, include those on its pure end members."]}}